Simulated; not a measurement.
{"formula": "K2Ca2USe6", "space_group": "C2/m", "property": "band gap", "method": {"name": "HSE06, without phonons or spin–orbit coupling, but for the values that name the coupling", "program": "dft", "known_error": "In our three tests on gaps that end in an empty f level, HSE06 without spin–orbit coupling lay 0 to 1.1 eV above the measured optical gap."}, "notes": ["The change that spin–orbit coupling makes to the gap is from HSE06 made self-consistent with it.", "Coordinates of k are in the reciprocal axes of the conventional cell."], "values": {"band_gap_eV": 2.08, "gap_type": "indirect, but nearly direct", "valence_top_at": "zone-boundary point k = (0, 1, 0)", "conduction_bottom_at": "zone-boundary point k = (0.5, 0.5, −0.5)", "least_direct_gap_eV": 2.1, "least_direct_gap_at": "zone-boundary point k = (0, 1, 0)", "band_gap_with_spin_orbit_eV": 1.86, "least_direct_gap_with_spin_orbit_eV": 1.87}, "structure": {"cell": {"a": 7.243, "b": 12.372, "c": 8.01, "beta": 108.28}, "sites": [["K", "4g", 0, 0.1745, 0], ["Ca", "4h", 0, 0.3338, 0.5], ["U", "2c", 0, 0, 0.5], ["Se", "4i", 0.2351, 0, 0.2969], ["Se", "8j", 0.2257, 0.1536, 0.7049]], "relaxed_in": "r²SCAN+rVV10", "starting_structure": "a calculated one from the Alexandria database"}, "ground_state": {"method": "r²SCAN+rVV10", "program": "dft", "energy_above_hull_meV_per_atom": 75, "band_gap_eV": 0.98, "band_gap_with_spin_orbit_eV": 0.83, "magnetic_order": "none"}, "run_times": {"this_property": ["HSE06 single point with band energies, 2 runs (11 atoms): 57 s (18 k-points, bands at 2 k-points) and 3.0 min (48 k-points, bands at 3 k-points) on 16 vCPUs (Intel Xeon).", "HSE06+SOC single point with band energies (11 atoms, 18 k-points, bands at 2 k-points): 4.9 min on 32 vCPUs (Intel Xeon).", "Together these used 3.7 vCPU-hours."]}}